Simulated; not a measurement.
{"formula": "CaAg2Au10", "space_group": "Fmmm", "property": "plasma frequency and Fermi velocity", "method": {"name": "r²SCAN", "program": "The DFT code and BoltzTraP2 26.3.1", "known_error": "In our tests on 28 metals, its plasma frequencies missed the measured ones by 13% in the median and were mostly too high, most of all in the magnets Fe and FeSn, at 1.7 and 2.6 times the measured."}, "notes": ["BoltzTraP2 interpolated the bands from 1057 irreducible k-points. The sums over the Fermi surface are at 300 K, without spin–orbit coupling. The plasma frequency is Drude's, unscreened. All electrons are taken to have one mean free path λ, which isn't calculated. Correlations that make electrons heavier are left out."], "values": {"plasma_frequency_eV": 5.17, "rms_fermi_velocity_1e5_m_per_s": 9.24, "resistivity_times_mean_free_path_1e-16_ohm_m2": 18.0, "lowest_plasma_frequency_eV": 4.82, "highest_plasma_frequency_eV": 5.5, "resistivity_times_mean_free_path_along_best_axis_1e-16_ohm_m2": 16.7, "resistivity_times_mean_free_path_along_worst_axis_1e-16_ohm_m2": 19.4}, "structure": {"cell": {"a": 5.633, "b": 13.196, "c": 13.354}, "sites": [["Ca", "4a", 0, 0, 0], ["Ag", "8e", 0.25, 0.25, 0], ["Au", "8d", 0.25, 0, 0.25], ["Au", "16m", 0, 0.1082, 0.393], ["Au", "16m", 0, 0.1743, 0.1714]], "relaxed_in": "r²SCAN", "starting_structure": "a calculated one from the Alexandria database"}, "ground_state": {"method": "r²SCAN", "program": "dft", "energy_above_hull_meV_per_atom": 62, "magnetic_order": "none"}, "notes_on_the_results": {"notes": ["The plasma frequency is 5.50 eV along b, 5.17 along c and 4.82 along a, with a root mean square of 5.17. On their own k-mesh, these sums have 0.23 states per eV and atom at the Fermi level.", "The resistivity times λ is 16.7 × 10⁻¹⁶ Ω m² along b, 17.9 along c and 19.4 along a, with a harmonic mean of 18.0."]}, "run_times": {"this_property": ["r²SCAN single point with band energies, 8 runs (13 atoms, 180 k-points): from 21 s (bands at 69 k-points) to 81 s (bands at 320 k-points) on 16 vCPUs (Intel Xeon), summing to 6.8 min.", "BoltzTraP2, band interpolation and Boltzmann transport, 4 runs (13 atoms): from 6 s (5 bands, 69 irreducible k-points) to 13 s (6 bands, 1,057 irreducible k-points) on 4 vCPUs (AMD EPYC), summing to 38 s.", "Together these used 1.8 vCPU-hours."]}}